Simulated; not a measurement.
{"formula": "CrBe2", "space_group": "P6_3/mmc", "property": "band gap and magnetic moments under pressure", "method": {"name": "r²SCAN, from cells of slightly less and more volume with the shape and atoms relaxed, at 0 K", "program": "dft", "known_error": "In our tests of r²SCAN on nine mostly stiff crystals without moments, the gap's dE/d ln V was on average 1.0 eV from the measured one and its dE/dP 7 meV per GPa, though a soft crystal's error per GPa can be many times that, and those tests say nothing of a magnet's slopes."}, "notes": ["The remaining notes are on the crystal's structure and ground state.", "A real form can lie above another if it is made at high pressure or temperature. DFT can also misrank two forms, as r²SCAN puts rutile above anatase, and hcp Co above bcc.", "r²SCAN puts the magnetic metals Cr, Fe and Co too low in energy beside many of their compounds, so one that has been made can seem unstable, most of all where that element is among its competing phases.", "In an intermetallic compound, boride, carbide or silicide of a transition metal, the gap in r²SCAN can be too wide as well as too narrow.", "r²SCAN can choose the wrong magnetic order, or give one to a crystal that really has none."], "caution": "Some of these results are doubtful; see the notes after them.", "structure": {"cell": {"a": 4.307, "c": 7.08}, "sites": [["Cr", "4f", "1/3", "2/3", 0.0646], ["Be", "2a", 0, 0, 0], ["Be", "6h", 0.8318, 0.6636, 0.25]], "relaxed_in": "r²SCAN", "starting_structure": "a calculated one from the Materials Project"}, "values": {"gap_slope_with_pressure_meV_per_GPa": null, "gap_slope_with_log_volume_eV": null, "least_direct_gap_slope_with_log_volume_eV": 1.1, "log_moment_slope_with_log_volume": 1.3, "hydrostatic_bulk_modulus_GPa": 123}, "ground_state": {"method": "r²SCAN", "program": "dft", "energy_above_hull_meV_per_atom": 12, "band_gap_eV": 0.77, "magnetic_order": "antiferromagnetic"}, "notes_on_the_results": {"notes": ["With 2% less and more volume (steps of 0.02 in ln V), and the shape and atoms relaxed, in the same magnetic order, the pressure changes by +2.55 and −2.37 GPa, which is a bulk modulus of 123 GPa. Each 1% of volume changes a by 0.34% and c by 0.33%.", "The r²SCAN gap changes by −26 meV when squeezed and by +7 meV when stretched. Those make no single slope, as the bottom of the conduction bands moves to another k-point when stretched. The squeezed side alone gives a dE/d ln V of 1.29 eV and the stretched side 0.33, and neither counts as a result.", "The least direct gap changes by −24 meV when squeezed and by +20 meV when stretched, so its dE/d ln V is 1.10 eV and its dE/dP is −8.9 meV per GPa.", "The integral of the spin density's size, which is 1.06 μB per atom, changes by −2.66% when squeezed and by +2.54% when stretched, so d ln m/d ln V is 1.30.", "The remaining notes are on the crystal's structure and ground state.", "The crystal lies 12 meV per atom above another structure of this formula, one from our own calculations in space group Fd-3m."]}, "run_times": {"this_property": ["r²SCAN relaxation in a fixed cell, 5 runs (12 atoms, 486 k-points, spin-polarised): from 11 s (1 step) to 16 s (3 steps) on 16 vCPUs (AMD EPYC), summing to 63 s.", "r²SCAN single point with band energies, 3 runs (12 atoms, 486 k-points, bands at 43 k-points, spin-polarised): 8 to 12 s each on 16 vCPUs (AMD EPYC), summing to 31 s.", "Together these used 25 vCPU-minutes."]}}